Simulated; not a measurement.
{"formula": "Pd8GaSb2", "space_group": "Immm", "property": "relaxed structure and formation energy", "method": {"name": "r²SCAN", "program": "dft", "known_error": "On alloys and other crystals with few anions or none in our tests, it missed measured formation enthalpies by 0.05 eV per atom and volumes by 1.5% on average. Its competing phases and elements may have used any of our builds. Put on one zero, their energies agreed within 0.13 meV per atom in nine of ten, but about one magnetic run in fifty ended in another state."}, "notes": ["A learned potential took the relaxation's first steps, and DFT finished it. No distortion of lower symmetry was looked for, except any that an order of spins or orbitals brings, so the crystal may be unstable against one.", "The values with spin–orbit coupling rest on a further run, with no atom moved. All the others leave it out.", "The hull is built from a list of measured and predicted phases of these elements, in the same method. Most of those were relaxed by a learned potential and then loosely by DFT, which in a few left the potential's cell as it was.", "In our tests the cohesive energies of 22 transition metals missed by 0.4 eV per atom on average, and a compound carries its elements' errors in proportion.", "The states at the Fermi level are averaged over about 0.1 eV.", "A label such as Pd1 counts that element's sites, in the structure's order.", "The formation energy is relative to fcc Pd (ferromagnetic in r²SCAN, unlike the real metal; the moments lower that metal by about 10 meV per Pd atom), α-Ga and rhombohedral Sb.", "Our list of phases has no other structure of this formula, so none was compared."], "structure": {"cell": {"a": 4.093, "b": 7.483, "c": 11.774}, "sites": [["Pd", "4g", 0, 0.3034, 0], ["Pd", "4i", 0, 0, 0.133], ["Pd", "8l", 0, 0.2341, 0.3385], ["Ga", "2b", 0, 0.5, 0.5], ["Sb", "4j", 0.5, 0, 0.3145]], "relaxed_in": "r²SCAN", "before_relaxation": {"source": "a calculated one from the Alexandria database", "space_group": "Immm", "cell": {"a": 4.113, "b": 7.547, "c": 11.906}, "sites": [["Pd", "4g", 0, 0.303, 0], ["Pd", "4i", 0, 0, 0.1342], ["Pd", "8l", 0, 0.2335, 0.3381], ["Ga", "2b", 0, 0.5, 0.5], ["Sb", "4j", 0.5, 0, 0.315]]}}, "values": {"formation_energy_eV_per_atom": -0.453, "energy_above_hull_meV_per_atom": 34, "cohesive_energy_eV_per_atom": 4.16, "band_gap_eV": 0.0, "states_at_fermi_level_per_eV_per_atom": 0.31, "unenhanced_sommerfeld_coefficient_mJ_per_K2_per_mol_of_atoms": 0.72, "density_g_per_cm3": 10.73, "volume_Å3_per_atom": 16.39, "magnetic_order": "none", "formation_energy_with_spin_orbit_eV_per_atom": -0.446, "band_gap_with_spin_orbit_eV": 0.0, "states_at_fermi_level_with_spin_orbit_per_eV_per_atom": 0.31, "dimensions_of_bonding": 3, "is_polar": false, "nearest_neighbours_Å": {"Pd–Ga": 2.58, "Pd–Sb": 2.63}, "neighbours": {"Pd1": "2 Sb at 2.63 Å, 7 Pd (2 at 2.76, 4 at 2.81 and 1 at 2.94 Å) and 2 Ga at 3.06 Å", "Pd2": "2 Ga at 2.58 Å, 8 Pd (2 at 2.76, 4 at 2.87 and 2 at 2.99 Å) and 2 Sb at 2.96 Å", "Pd3": "3 Sb (1 at 2.68 and 2 at 2.71 Å), 1 Ga at 2.75 Å and 7 Pd at 2.81 to 2.99 Å", "Ga": "12 Pd (4 at 2.58, 4 at 2.75 and 4 at 3.06 Å) [distorted cuboctahedron]", "Sb": "10 Pd at 2.63 to 2.96 Å"}, "shortest_distances_of_other_pairs_Å": {"Ga–Sb": 3.7}, "lowest_mixture_of_other_formulas": [{"formula": "Pd20Sb7", "space_group": "R-3", "share_of_atoms": 0.701, "formation_energy_eV_per_atom": -0.439, "structure_is_from": "the Materials Project"}, {"formula": "Pd13Ga5", "space_group": "C2/m", "share_of_atoms": 0.156, "formation_energy_eV_per_atom": -0.558, "structure_is_from": "the Materials Project"}, {"formula": "Pd2Ga", "space_group": "Pnma", "share_of_atoms": 0.143, "formation_energy_eV_per_atom": -0.645, "structure_is_from": "the Materials Project"}], "energy_above_that_mixture_meV_per_atom": 34}, "notes_on_the_results": {"notes": ["No lower state came from starting with parallel spins."]}, "run_times": {"relaxation_and_ground_state": ["The learned potential PET-MAD, first guess at the structure, which DFT may not use (11 atoms): 13 s on 4 vCPUs (AMD EPYC).", "r²SCAN single point, 5 runs (11 atoms): from 11 s (189 k-points, light settings) to 25 s (540 k-points) on 4 vCPUs (Intel Xeon), summing to 81 s.", "r²SCAN relaxation (11 atoms, 288 k-points, 6 steps): 20 s on 16 vCPUs (Intel Xeon).", "r²SCAN single point with band energies (11 atoms, 288 k-points, bands at 192 k-points): 19 s on 16 vCPUs (Intel Xeon).", "r²SCAN single point with density of states (11 atoms, 128 k-points, 1,024-point k-mesh for the density of states): 12 s on 16 vCPUs (Intel Xeon).", "r²SCAN+SOC single point with density of states (11 atoms, 128 k-points, 1,024-point k-mesh for the density of states): 23 s on 16 vCPUs (AMD EPYC).", "Together these used 26 vCPU-minutes."]}}